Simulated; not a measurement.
{"formula": "FeC6H2O4N2·2H2O", "space_group": "P-1", "property": "relaxed structure and formation energy", "method": {"name": "r²SCAN+rVV10", "program": "dft", "known_error": "On molecular and organic crystals with hydrogen in our tests, none with a Hubbard U, it put 14 formation energies 0.1 eV per atom below their measured enthalpies, and made volumes 5% too small, on average. Its competing phases and elements may have used one too. Put on one zero, their energies agreed within 0.13 meV per atom in nine of ten, but about one magnetic run in fifty ended in another state."}, "notes": ["The hull is built from a list of measured and predicted phases of these elements, in the same method. Most of those were relaxed by a learned potential and then loosely by DFT, which in a few left the potential's cell as it was.", "In our tests the cohesive energies of 22 transition metals missed by 0.4 eV per atom on average, and a compound carries its elements' errors in proportion.", "The formation energy leaves out zero-point energy, which matters with so much hydrogen.", "An organic compound can lie far above the hull and still keep, since its bonds change only over high barriers.", "A label such as C1 counts that element's sites, in the structure's order.", "The formation energy is relative to ferromagnetic bcc Fe, graphite, O₂ molecules, N₂ molecules and H₂ molecules.", "Our list of phases has no other structure of this formula, so none was compared.", "Its gap is called direct or indirect in the zone of the magnetic cell, which is twice as large as the crystal's primitive cell and folds its bands.", "Without a U, the gap in r²SCAN+rVV10 of a compound with moments on an open d shell can be several times too narrow.", "r²SCAN+rVV10 can choose the wrong magnetic order, or give one to a crystal that really has none."], "values": {"formation_energy_eV_per_atom": -0.704, "energy_above_hull_meV_per_atom": 147, "cohesive_energy_eV_per_atom": 5.08, "band_gap_eV": 0.29, "gap_is_direct": true, "least_direct_gap_eV": 0.29, "density_g_per_cm3": 2.24, "volume_Å3_per_atom": 9.1, "magnetic_order": "antiferromagnetic", "kind_of_order_is_decided_in_this_method": true, "net_moment_μB_per_formula_unit": 0.0, "dimensions_of_bonding": 1, "is_polar": false, "nearest_neighbours_Å": {"O–H": 0.98, "C–H": 1.08, "C–O": 1.24, "C–N": 1.34, "Fe–O": 2.06}, "neighbours": {"Fe": "4 O (2 at 2.06 and 2 at 2.11 Å) and 2 N at 2.09 Å [FeO₄N₂ octahedron, angles 79 to 101°]", "C1": "1 N at 1.35 Å and 2 C at 1.38 and 1.50 Å", "C2": "1 H at 1.08 Å, 1 N at 1.34 Å and 1 C at 1.38 Å (N–C–C 121°)", "C3": "2 O at 1.24 and 1.28 Å (126° apart) and 1 C at 1.50 Å", "O1": "1 C at 1.28 Å and 1 Fe at 2.06 Å (C–O–Fe 117°)", "O2": "1 C at 1.24 Å", "O3": "2 H at 0.98 and 0.99 Å (114° apart) and 1 Fe at 2.11 Å", "N": "2 C at 1.34 and 1.35 Å (117° apart) and 1 Fe at 2.09 Å", "H1": "1 C at 1.08 Å", "H2": "1 O at 0.98 Å, facing 1 O at 1.77 Å (O–H···O 153°)", "H3": "1 O at 0.99 Å, facing 1 O at 1.65 Å (O–H···O 162°)"}, "lowest_mixture_of_other_formulas": [{"formula": "NH4HCO3", "space_group": "Pccn", "share_of_atoms": 0.476, "formation_energy_eV_per_atom": -0.965, "structure_is_from": "the Materials Project"}, {"formula": "C3H3O3N3", "space_group": "C2/c", "share_of_atoms": 0.191, "formation_energy_eV_per_atom": -0.711, "structure_is_from": "the Materials Project"}, {"formula": "C", "share_of_atoms": 0.179}, {"formula": "Fe2O3", "space_group": "R-3c", "share_of_atoms": 0.119, "formation_energy_eV_per_atom": -1.735, "structure_is_from": "the Materials Project"}, {"formula": "CO2", "space_group": "Pa-3", "share_of_atoms": 0.036, "formation_energy_eV_per_atom": -1.384, "structure_is_from": "the Materials Project"}], "energy_above_that_mixture_meV_per_atom": 147}, "measured": ["Measured at 293 K: a = 5.043 Å, b = 6.501 Å, c = 7.147 Å, α = 100.56°, β = 102.56° and γ = 109.68° (Beobide et al., Inorganic Chemistry, 2006; COD 4332305). The relaxed volume is 7.6% smaller. In the measured cell, the relaxed fractional coordinates put every atom but H within 0.17 Å of its measured place, and every H within 0.32 Å. A measured place of H is often rough, above all where it was found with X-rays, which hardly see H and put it too near the atom that it is bonded to. One Fe atom's 2 nearest N in the measured crystal lie at a mean of 2.29 Å, and in the relaxed one the same atoms lie at a mean of 2.09 Å. Either the calculation or the measurement may be at fault, since published coordinates are often much less sure than the cell.", "Measured: volume 9.85 Å³/atom (293 K, diffraction)."], "structure": {"cell": {"a": 4.98, "b": 6.353, "c": 6.96, "alpha": 99.25, "beta": 103.41, "gamma": 111.9}, "sites": [["Fe", "1a", 0, 0, 0], ["C", "2i", 0.0964, 0.875, 0.3841], ["C", "2i", 0.1072, 0.8574, 0.5809], ["C", "2i", 0.2172, 0.7448, 0.2549], ["O", "2i", 0.1936, 0.7762, 0.0751], ["O", "2i", 0.3356, 0.6231, 0.328], ["O", "2i", 0.4326, 0.2899, 0.125], ["N", "2i", 0.0126, 0.9833, 0.6994], ["H", "2i", 0.2004, 0.7451, 0.6443], ["H", "2i", 0.4207, 0.6856, 0.9508], ["H", "2i", 0.4298, 0.4375, 0.1955]], "relaxed_in": "r²SCAN+rVV10", "before_relaxation": {"source": "a measured one from the Crystallography Open Database", "space_group": "P-1", "cell": {"a": 5.043, "b": 6.501, "c": 7.147, "alpha": 100.56, "beta": 102.56, "gamma": 109.68}, "sites": [["Fe", "1a", 0, 0, 0], ["C", "2i", 0.098, 0.878, 0.383], ["C", "2i", 0.12, 0.857, 0.576], ["C", "2i", 0.233, 0.755, 0.256], ["O", "2i", 0.211, 0.784, 0.082], ["O", "2i", 0.34, 0.633, 0.323], ["O", "2i", 0.424, 0.278, 0.118], ["N", "2i", 0.031, 0.989, 0.683], ["H", "2i", 0.141, 0.731, 0.609], ["H", "2i", 0.442, 0.722, 0.932], ["H", "2i", 0.461, 0.411, 0.181]]}}, "notes_on_the_results": {"notes": ["DFT reaches this structure both by itself and after a learned potential has taken the relaxation's first steps. No distortion of lower symmetry was looked for, except any that an order of spins or orbitals brings, so the crystal may be unstable against one.", "Its volume ends 8% smaller than in the measured structure from which it began. The calculation leaves out thermal and zero-point expansion.", "The strongest bonds, judged by their lengths, form chains, and the shortest contact between those is O–H at 1.65 Å. Between atoms other than H it is O–O at 2.61 Å."]}, "run_times": {"relaxation_and_ground_state": ["The learned potential PET-OMat, first guess at the structure, which DFT may not use (21 atoms): 17 s on 4 vCPUs (Intel Xeon).", "r²SCAN+rVV10 single point, 13 runs: from 5 s (21 atoms, 144 k-points, light settings) to 22 s (42 atoms, 84 k-points, spin-polarised, light settings) on 16 vCPUs (AMD EPYC), summing to 2.9 min.", "r²SCAN+rVV10 relaxation, 9 runs: from 15 s (21 atoms, 80 k-points, spin-polarised, 2 steps) to 84 s (21 atoms, 560 k-points, spin-polarised, 2 steps) on 16 vCPUs (AMD EPYC), summing to 6.9 min.", "r²SCAN+rVV10 single point with band energies, 2 runs (42 atoms, 280 k-points, spin-polarised): 53 s (bands at 7 k-points) and 90 s (bands at 204 k-points) on 16 vCPUs (AMD EPYC).", "Together these used 3.3 vCPU-hours."]}}